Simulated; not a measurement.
{"formula": "TlAg2InBr6", "space_group": "R3", "property": "band gap", "method": {"name": "HSE06, without phonons or spin–orbit coupling, but for the values that name the coupling", "program": "dft", "known_error": "In our tests on 80 compounds of Cu or Ag, HSE06 missed the measured gap by 0.35 eV on average, and was usually too narrow."}, "notes": ["HSE06's band edges were sought on its k-mesh, at points where the ground state's bands lie at or near their edges, and where its own levels pointed to a narrower gap. So a place that symmetry doesn't fix is usually taken from those bands, and is only rough.", "The change that spin–orbit coupling makes to the gap is from HSE06 made self-consistent with it.", "In our tests on five halides of Tl or Pb, HSE06's gap with the coupling was 0.4 to 1.0 eV narrower than the measured one.", "Coordinates of k are in the reciprocal axes of the conventional cell."], "structure": {"cell": {"a": 7.158, "c": 20.07}, "sites": [["Tl", "3a", 0, 0, 0], ["Ag", "3a", 0, 0, 0.1777], ["Ag", "3a", 0, 0, 0.7025], ["In", "3a", 0, 0, 0.5185], ["Br", "9b", 0.0141, 0.3225, 0.4449], ["Br", "9b", 0.0727, 0.7297, 0.2677]], "relaxed_in": "r²SCAN+rVV10", "starting_structure": "a calculated one from the Alexandria database"}, "values": {"band_gap_eV": 2.67, "gap_type": "indirect", "valence_top_at": "zone-boundary point k = (0, 0.5, 1)", "conduction_bottom_at": "zone-boundary point k = (0, 0, 1.5)", "least_direct_gap_eV": 2.91, "least_direct_gap_at": "near k = (0, 0, 0.27)", "band_gap_with_spin_orbit_eV": 2.65, "least_direct_gap_with_spin_orbit_eV": 2.86}, "ground_state": {"method": "r²SCAN+rVV10", "program": "dft", "energy_above_hull_meV_per_atom": 41, "band_gap_eV": 1.92, "band_gap_with_spin_orbit_eV": 1.91, "magnetic_order": "none"}, "run_times": {"this_property": ["HSE06 single point with band energies, 2 runs (10 atoms): 24 s (16 k-points, bands at 2 k-points) and 32 s (50 k-points, bands at 3 k-points) on 16 vCPUs (Intel Xeon).", "HSE06+SOC single point with band energies (10 atoms, 16 k-points, bands at 2 k-points): 2.4 min on 16 vCPUs (Intel Xeon).", "Together these used 53 vCPU-minutes."]}}